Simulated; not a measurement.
{"formula": "MoFePt4", "space_group": "C2/m", "property": "Bader charges", "method": {"name": "r²SCAN, with Bader's analysis of the density", "program": "our DFT code", "known_error": "In our tests on over 100 crystals, our DFT code's and VASP's mean charges of an element differed by 0.01 e in the median, and by about 0.3 e at most, in perchlorates, where our DFT code's match a calculation with all the electrons."}, "notes": ["Sites are numbered by element in the order of the structure's list, and are given only where an element's atoms differ by 0.05 e or more.", "A Bader charge is not an oxidation state: in a salt it's usually smaller, and in an alloy it also counts how the atoms share the space.", "Our own script averages the atoms' charges, and gives any maximum of the density on a bond between two like atoms of a non-metal or metalloid to those atoms.", "Electrons between the atoms, as in an electride, count as an atom's unless the density has a maximum there.", "The values leave out spin–orbit coupling.", "The remaining notes are on the crystal's structure and ground state.", "r²SCAN puts the magnetic metals Cr, Fe and Co too low in energy beside many of their compounds, so one that has been made can seem unstable, most of all where that element is among its competing phases.", "r²SCAN can give a metal moments that are too large, or that the real one lacks, and can choose the wrong order."], "structure": {"cell": {"a": 4.739, "b": 8.366, "c": 4.748, "beta": 109.26}, "sites": [["Mo", "2a", 0, 0, 0], ["Fe", "2d", 0, 0.5, 0.5], ["Pt", "4g", 0, 0.337, 0], ["Pt", "4h", 0, 0.1609, 0.5]], "relaxed_in": "r²SCAN", "starting_structure": "a calculated one from the Alexandria database"}, "values": {"mean_charges_e": {"Mo": 1.14, "Fe": 0.85, "Pt": -0.5}, "charges_of_unlike_sites_e": {"Pt1": -0.53, "Pt2": -0.47}, "mean_basin_volumes_Å3": {"Mo": 12.6, "Fe": 9.9, "Pt": 16.6}}, "ground_state": {"method": "r²SCAN", "program": "our DFT code", "energy_above_hull_meV_per_atom": 42, "magnetic_order": "antiferromagnetic"}, "repeats": [{"of": "Bader's analysis", "report": ["VASP has no result, since this run didn't finish."]}], "run_times": {"this_property": ["Our DFT code, r²SCAN single point with Bader charges (24 atoms, 324 k-points, spin-polarised): 4.0 min on 16 vCPUs (AMD EPYC)."]}}